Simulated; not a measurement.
{"series": "The I1 stacking fault on (0 0 0 1) in hcp Ti, by biaxial strain", "what_changes": "the biaxial strain", "about": "These values are gathered from the members' own records, and the series may have further members that aren't given here. A pair of members is compared in the methods that have both. The methods disagree on it if two put it in opposite orders, each by more than any stated margin, and it's otherwise too close to tell if one is within that margin. Signs are counted likewise. A percentage is null where the mean size is within the margin. Agreement between methods doesn't show that they're right.", "quantities": [{"quantity": "the fault's energy, in mJ/m²", "methods_and_checks": [{"for": ["−2% of biaxial strain", "+2% of biaxial strain"], "about": "r²SCAN relaxed a member in the DFT code, with plane waves and PAW, and any other functional is a single point on that structure, scaled to its own volume but for HSE06 and TASK. The strain lies in the fault's plane, and the crystal is free along the normal. Against measured intrinsic faults in eight fcc metals, three of them from compilations, the median error was 7% (11 mJ/m²) in r²SCAN, 9% in PBEsol and 21% in RPBE. Other stackings weren't checked, nor any hcp metal but Co. The effect of strain or of carriers hasn't been checked against measurements."}, {"for": ["none"], "about": "r²SCAN relaxed a member in the DFT code, with plane waves and PAW, and any other functional is a single point on that structure, scaled to its own volume but for HSE06 and TASK. Against measured intrinsic faults in eight fcc metals, three of them from compilations, the median error was 7% (11 mJ/m²) in r²SCAN, 9% in PBEsol and 21% in RPBE. Other stackings weren't checked, nor any hcp metal but Co."}], "members": [{"member": "−2% of biaxial strain", "r2SCAN": 179.0, "PBEsol": 178.0, "RPBE": 156.0, "LDA": 193.0}, {"member": "none", "r2SCAN": 186.0, "PBEsol": 181.0, "RPBE": 161.0, "LDA": 194.0}, {"member": "+2% of biaxial strain", "r2SCAN": 199.0, "PBEsol": 191.0, "RPBE": 171.0, "LDA": 202.0}], "agreement": {"margin": 2.0, "all methods": {"on_each_member's_sign": {"agree": 3, "disagree": 0}, "on_each_pair's_order": {"agree": 2, "disagree": 0, "too_close_to_tell": 1}}, "PBEsol against r2SCAN": {"on_each_member's_sign": {"agree": 3, "disagree": 0}, "on_each_pair's_order": {"agree": 3, "disagree": 0}, "mean_difference": -4.67, "mean_absolute_difference_as_percent_of_the_mean_size": 2.5, "mean_absolute_difference_in_changes_between_members_as_percent_of_their_mean_size": 35.0}, "RPBE against r2SCAN": {"on_each_member's_sign": {"agree": 3, "disagree": 0}, "on_each_pair's_order": {"agree": 3, "disagree": 0}, "mean_difference": -25.3, "mean_absolute_difference_as_percent_of_the_mean_size": 13.5, "mean_absolute_difference_in_changes_between_members_as_percent_of_their_mean_size": 25.0}, "LDA against r2SCAN": {"on_each_member's_sign": {"agree": 3, "disagree": 0}, "on_each_pair's_order": {"agree": 2, "disagree": 0, "too_close_to_tell": 1}, "mean_difference": 8.33, "mean_absolute_difference_as_percent_of_the_mean_size": 4.4, "mean_absolute_difference_in_changes_between_members_as_percent_of_their_mean_size": 55.0}}}]}